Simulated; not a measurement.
{"formula": "MgTaCo2", "space_group": "P4/mmm", "property": "magnetic ground state among collinear orders", "method": {"name": "r²SCAN", "program": "dft", "known_error": "On metals of V to Ni other than oxides and halides in our tests, it told rightly whether a magnet has a net moment or is an antiferromagnet in 82 of 96, made strong magnets' net moments 14% too large on average, and gave moments to 13 of 22 that have no magnetic order. Its competing phases and elements may have used any of our builds. Put on one zero, their energies agreed within 0.13 meV per atom in nine of ten, but about one magnetic run in fifty ended in another state."}, "notes": ["The moments are spins alone, and a site's is that within a sphere whose radius is about 0.4 of its atom's shortest bond.", "The values with spin–orbit coupling rest on a further run, with no atom moved and the spins started along c. All the others leave it out.", "r²SCAN puts the magnetic metals Cr, Fe and Co too low in energy beside many of their compounds, so one that has been made can seem unstable, most of all where that element is among its competing phases.", "Plain r²SCAN's moments in the antiferromagnetic metals that we tested were about right where the measured ones are large, but 1 to 2 μB too high where those are about 2 μB or less. Plain r²SCAN also gives moments, small or large, to many metals that have no magnetic order."], "caution": "Some of these results are doubtful; see the notes after them.", "structure": {"cell": {"a": 3.046, "c": 6.278}, "sites": [["Mg", "1a", 0, 0, 0], ["Ta", "1b", 0, 0, 0.5], ["Co", "2h", 0.5, 0.5, 0.2788]], "relaxed_in": "r²SCAN", "starting_structure": "a calculated one from the Alexandria database"}, "values": {"magnetic_order": "antiferromagnetic", "kind_of_order_is_decided_in_this_method": true, "net_moment_μB_per_formula_unit": 0.0, "site_moments_μB": {"Mg": [0.05, -0.05], "Co": [1.26, -1.26]}, "with_spin_orbit": {"sizes_of_spin_moments_μB": {"Co": 1.26}}, "without_it_on_the_same_k_points": {"sizes_of_spin_moments_μB": {"Co": 1.27}}, "list_of_orders": [{"order": "the ground state's order (spins opposed in all of the Co–Co pairs at 2.79 Å, none at 3.04 Å and none at 3.41 Å)", "energy_meV_per_magnetic_atom": -31}, {"order": "spins opposed in none of the Co–Co pairs at 2.79 Å, half at 3.04 Å and none at 3.41 Å", "energy_meV_per_magnetic_atom": -4.4}, {"order": "parallel spins", "energy_meV_per_magnetic_atom": 0}, {"order": "spins opposed in none of the Co–Co pairs at 2.79 Å, all at 3.04 Å and none at 3.41 Å", "energy_meV_per_magnetic_atom": 11.0}]}, "ground_state": {"method": "r²SCAN", "program": "dft", "energy_above_hull_meV_per_atom": 7}, "notes_on_the_results": {"notes": ["By their coarse meshes of k-points, the list's energies can be several meV off.", "Spins are opposed in all of the Co–Co pairs at 2.78 Å and in none at 3.05 Å. The spins form (001) layers 2.8 to 3.5 Å apart, two up and two down.", "This is the lowest state found from 13 collinear starts. The list's distances and energies, per Co, are from rougher runs with fewer k-points, on the structure relaxed from parallel spins. With the two compared states relaxed and with the full k-points, this state lies 34 meV per Co below parallel spins. The list leaves out further states, from +28 up."]}}